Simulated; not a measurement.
{"formula": "Ba2LaWO6", "space_group": "P2_1/c", "property": "band gap", "method": {"name": "HSE06, without phonons or spin–orbit coupling", "program": "dft", "known_error": "In our one test on a magnet of a 4d or 5d metal HSE06's gap was about 2 eV wider than the measured one, and in 44 magnetic insulators of 3d metals it missed by 0.7 eV on average."}, "notes": ["Those differ slightly, which adds to the error of any difference between the runs, and can by itself fail a check.", "The least direct gap is taken within one spin.", "HSE06's band edges were sought on its k-mesh, at points where the ground state's bands lie at or near their edges, and where its own levels pointed to a narrower gap. So a place that symmetry doesn't fix is usually taken from those bands, and is only rough.", "Spin–orbit coupling, which is left out, may change this gap.", "An atomic sphere holds only a third to three quarters of a 4d or 5d ion's spin.", "Coordinates of k are in the reciprocal axes of the conventional cell.", "The remaining notes are on the crystal's structure and ground state.", "The gap in r²SCAN+U may be too narrow, but a U on Mo or W can also open a gap in a crystal that is really a metal.", "The magnetic orders were compared without spin–orbit coupling, which is strong on W, and can change which is lowest.", "r²SCAN+U can choose the wrong magnetic order, or give one to a crystal that really has none.", "A U can give moments to a compound with one d electron that really has none, as it does the metal SrVO₃, and VO₂, whose ions really pair."], "caution": "Some of these results are doubtful; see the notes after them.", "structure": {"cell": {"a": 6.111, "b": 6.064, "c": 10.619, "beta": 125.26}, "sites": [["Ba", "4e", 0.2509, 0.0166, 0.7491], ["La", "2a", 0, 0, 0], ["W", "2d", 0.5, 0, 0.5], ["O", "4e", 0.2131, 0.0078, 0.2703], ["O", "4e", 0.274, 0.7042, 0.0306], ["O", "4e", 0.3369, 0.2481, 0.5302]], "relaxed_in": "r²SCAN+U (U = 3 eV on W)", "starting_structure": "a calculated one from the Alexandria database"}, "values": {"band_gap_eV": 0.91, "gap_type": "indirect", "valence_top_at": "zone-boundary point k = (0, 0.5, 0.5)", "conduction_bottom_at": "Γ", "least_direct_gap_eV": 1.04, "least_direct_gap_at": "near k = (0, 0, 0.33)", "band_gap_with_spin_orbit_eV": null, "sizes_of_the_largest_moments_within_atomic_spheres_μB": {"W": 0.41}}, "ground_state": {"method": "r²SCAN+U", "program": "dft", "energy_above_hull_meV_per_atom": 32, "band_gap_eV": 1.08, "band_gap_with_spin_orbit_eV": 1.08, "magnetic_order": "ferromagnetic", "kind_of_order_is_decided_in_this_method": false}, "notes_on_the_results": {"notes": ["Both edges belong to the majority spin.", "HSE06 can hold up moments and open a false gap in a compound of a 4d or 5d metal that is really a metal, as many ruthenates and molybdates are.", "HSE06 with spin–orbit coupling isn't set up here for magnets. The change that the coupling makes in r²SCAN+U would leave a gap of 0.91 eV, but what it does to this partly filled shell there needn't hold in HSE06.", "The remaining notes are on the crystal's structure and ground state.", "The lowest calculated mixture of competing phases rests on the fitted energy of W, with which that metal's compounds are usually off by 0.1 eV for each of its atoms, and seldom by over 0.3. Alloys and other metal-rich compounds of W are left out in r²SCAN+U, and one of them might lower the mixture.", "The magnetic order is undecided, since the lowest states are too close to rank with confidence.", "The gap depends on the order: in r²SCAN+U and on the same k-points, another state, with opposed spins and no net moment, has a gap that is 0.21 eV wider."]}, "run_times": {"this_property": ["HSE06 single point with band energies (20 atoms, 24 k-points, bands at 6 k-points, spin-polarised): 2.9 min on 16 vCPUs (AMD EPYC).", "PBEsol+U single point, 2 runs (20 atoms, 8 k-points, spin-polarised): 25 to 26 s each on 4 vCPUs.", "PBEsol+U search for the lowest filling of the orbitals (20 atoms, 8 k-points, spin-polarised, light settings): 1.8 min on 4 vCPUs (AMD EPYC).", "HSE06 single point with band energies (20 atoms, 24 k-points, bands at 6 k-points, spin-polarised): 5.7 min on 16 vCPUs (AMD EPYC).", "Together these used 2.5 vCPU-hours."]}}